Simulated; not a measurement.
{"formula": "TlInSe2", "space_group": "I4/mcm", "property": "the elastic constants, and the bulk, shear and Young's moduli", "method": {"name": "small strains, starting from the crystal as relaxed in r²SCAN", "program": "VASP 6.6.1", "run_in": "r²SCAN", "as_run": ["VASP strained the relaxed crystal, in r²SCAN."], "by_quantity": ["bulk modulus: r²SCAN, Hill's mean"], "in_general": "The cell is strained slightly along each independent direction, its atoms are relaxed, and the elastic constants are read from the stresses, in the ground state's own method and magnetic order. The moduli are Hill's means for a dense polycrystal at 0 K. They say how a perfect crystal gives at first, and nothing of when it yields or breaks. Our DFT code, VASP or ABINIT gives the forces and stresses, and our own scripts fit the constants to them. Outside our DFT code they also relax the atoms, and they correct VASP's stress for its cutoff."}, "notes": ["VASP strained the relaxed crystal, in r²SCAN."], "values": {"bulk_modulus_in_GPa": 27, "shear_modulus_in_GPa": 14, "Young's_modulus_in_GPa": 36}, "structure": {"cell": {"a": 8.178, "c": 6.902}, "sites": [["Tl", "4a", 0, 0, 0.25], ["In", "4b", 0, 0.5, 0.25], ["Se", "8h", 0.1708, 0.6708, 0]], "relaxed_in": "r²SCAN", "starting_structure": "a measured one from the Crystallography Open Database"}, "notes_on_the_results": {"notes": ["Elastic constants in GPa (atoms relaxed under strains of about 1%, x along a and y in the plane of a and b): C₁₁ = 41.6, C₁₂ = 15.6, C₁₃ = 14.4, C₃₃ = 80.2, C₄₄ = 11.7, C₆₆ = 11.1.", "A polycrystal, by Hill's mean: bulk modulus 27.1 GPa, shear modulus 14.0 GPa, Young's modulus 35.9 GPa, Poisson's ratio 0.28."]}, "run_times": {"this_calculation": ["The learned potential PET-OMat, finite-difference Hessian to precondition DFT's relaxation, 5 runs (8 atoms): 9 to 14 s each on 4 vCPUs (AMD EPYC), summing to 52 s.", "VASP, r²SCAN relaxation in a fixed cell for the elastic constants, 5 runs (8 atoms, 5×5×5 k-mesh): from 50 s (1 step) to 4.6 min (4 steps) on 16 vCPUs (AMD EPYC), summing to 15 min.", "Together these used 4.0 vCPU-hours."]}}